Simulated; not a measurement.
{"formula": "YIrAl4Ge2", "space_group": "R-3m", "property": "relaxed structure and formation energy", "method": {"name": "r²SCAN", "program": "dft", "known_error": "On alloys and other crystals with few anions or none in our tests, it missed measured formation enthalpies by 0.05 eV per atom and volumes by 1.5% on average. Its competing phases and elements may have used any of our builds. Put on one zero, their energies agreed within 0.13 meV per atom in nine of ten, but about one magnetic run in fifty ended in another state."}, "notes": ["A learned potential took the relaxation's first steps, and DFT finished it. No distortion of lower symmetry was looked for, except any that an order of spins or orbitals brings, so the crystal may be unstable against one.", "The values with spin–orbit coupling rest on a further run, with no atom moved. All the others leave it out.", "The hull is built from a list of measured and predicted phases of these elements, in the same method. Most of those were relaxed by a learned potential and then loosely by DFT, which in a few left the potential's cell as it was.", "In our tests the cohesive energies of 22 transition metals missed by 0.4 eV per atom on average, and a compound carries its elements' errors in proportion.", "The states at the Fermi level are averaged over about 0.1 eV.", "A label such as Al1 counts that element's sites, in the structure's order.", "The formation energy is relative to hcp Y (ferromagnetic in r²SCAN, unlike the real metal; the moments lower that metal by about 40 meV per Y atom), fcc Ir, fcc Al and diamond Ge.", "Our list of phases has no other structure of this formula, so none was compared."], "values": {"formation_energy_eV_per_atom": -0.691, "energy_above_hull_meV_per_atom": 0, "cohesive_energy_eV_per_atom": 4.86, "band_gap_eV": 0.0, "states_at_fermi_level_per_eV_per_atom": 0.24, "unenhanced_sommerfeld_coefficient_mJ_per_K2_per_mol_of_atoms": 0.57, "density_g_per_cm3": 5.77, "volume_Å3_per_atom": 19.24, "magnetic_order": "none", "formation_energy_with_spin_orbit_eV_per_atom": -0.687, "band_gap_with_spin_orbit_eV": 0.0, "states_at_fermi_level_with_spin_orbit_per_eV_per_atom": 0.25, "dimensions_of_bonding": 3, "is_polar": false, "nearest_neighbours_Å": {"Ir–Al": 2.51, "Al–Ge": 2.58, "Y–Ge": 2.95}, "neighbours": {"Y": "6 Ge at 2.95 Å [octahedron]", "Ir": "8 Al at 2.51 Å [cube]", "Al1": "3 Ir at 2.51 Å, 1 Ge at 2.70 Å and 6 Al (3 at 2.88 and 3 at 2.92 Å)", "Al2": "1 Ir at 2.51 Å, 3 Ge at 2.58 Å and 3 Al at 2.92 Å", "Ge": "4 Al (3 at 2.58 and 1 at 2.70 Å) and 3 Y at 2.95 Å"}, "shortest_distances_of_other_pairs_Å": {"Y–Al": 3.63}, "lowest_mixture_of_other_formulas": [{"formula": "Y2IrAl4Ge2", "space_group": "I4/mmm", "share_of_atoms": 0.562, "formation_energy_eV_per_atom": -0.858, "structure_is_by_analogy": true}, {"formula": "IrAl4Ge", "space_group": "I4_1/amd", "share_of_atoms": 0.375, "formation_energy_eV_per_atom": -0.517, "structure_is_from": "Alexandria"}, {"formula": "Ge", "share_of_atoms": 0.062}], "energy_above_that_mixture_meV_per_atom": -15}, "structure": {"cell": {"a": 4.11, "c": 31.561}, "sites": [["Y", "3a", 0, 0, 0], ["Ir", "3b", 0, 0, 0.5], ["Al", "6c", 0, 0, 0.1926], ["Al", "6c", 0, 0, 0.4203], ["Ge", "6c", 0, 0, 0.278]], "relaxed_in": "r²SCAN", "before_relaxation": {"source": "a guess, made by putting other elements into another crystal's structure, and relaxing or resizing it with learned potentials", "space_group": "R-3m", "cell": {"a": 4.127, "c": 31.504}, "sites": [["Y", "3a", 0, 0, 0], ["Ir", "3b", 0, 0, 0.5], ["Al", "6c", 0, 0, 0.1923], ["Al", "6c", 0, 0, 0.4199], ["Ge", "6c", 0, 0, 0.2783]]}}, "notes_on_the_results": {"notes": ["The relaxed crystal is itself among the listed phases, one built by analogy with a form of ErAuAl₄Ge₂.", "No moments survive from a start with parallel spins."]}, "run_times": {"relaxation_and_ground_state": ["The learned potential PET-MAD, first guess at the structure, which DFT may not use (8 atoms): 11 s on 4 vCPUs (AMD EPYC).", "r²SCAN single point, 4 runs (8 atoms): from 10 s (100 k-points, spin-polarised) to 14 s (722 k-points) on 4 vCPUs (AMD EPYC), summing to 47 s.", "r²SCAN relaxation, 2 runs (8 atoms): 8 s (338 k-points, 6 steps) and 13 s (722 k-points, 4 steps) on 16 vCPUs (AMD EPYC).", "r²SCAN single point with band energies (8 atoms, 392 k-points, bands at 180 k-points): 8 s on 16 vCPUs (AMD EPYC).", "r²SCAN single point with density of states (8 atoms, 121 k-points, 968-point k-mesh for the density of states): 12 s on 4 vCPUs (AMD EPYC).", "r²SCAN+SOC single point with density of states (8 atoms, 121 k-points, 968-point k-mesh for the density of states): 13 s on 16 vCPUs (AMD EPYC).", "Together these used 16 vCPU-minutes."]}}